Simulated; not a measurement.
{"formula": "C14H15ClO2S", "space_group": "P-1", "property": "refractive index and optical absorption", "method": {"name": "r²SCAN+rVV10 by independent particles, moved to HSE06's gap, without excitons, local fields, phonons or spin–orbit coupling", "program": "dft", "known_error": "In our tests on three crystals of molecules or rare-gas atoms the refractive index was 6 to 9% too high, partly because their relaxed cells are denser than the measured ones."}, "notes": ["Local fields, which are strong in a molecule or a molecular ion, would lower the index most along its bonds, and can halve the birefringence, though they hardly changed a carbonate's.", "The onsets rest on HSE06's gap, which is too narrow in such crystals, and leave out excitons, which lower a real edge and so take back much of that error, or reverse it. In our two tests, that gap lay 0.3 and 0.4 eV above the measured edge of absorption.", "Coordinates of k are in the reciprocal axes of the conventional cell.", "The remaining notes are on the crystal's structure and ground state.", "In a crystal of molecules, the gap in r²SCAN+rVV10 was typically 35 to 45% narrower than by G₀W₀ in our tests."], "values": {"refractive_index_at_long_wavelengths": 1.78, "electronic_permittivity": 3.17, "refractive_index_at_589_nm": 1.82, "refractive_index_at_589_nm_by_polarisation": {"at 21° from c": 1.64, "at 15° from b": 1.86, "at 33° from a": 1.96}, "birefringence_at_long_wavelengths": 0.28, "birefringence_at_589_nm": 0.324, "abbe_number": 25, "onset_of_direct_absorption_at_1_per_μm_eV": 4.47, "onset_above_band_gap_eV": 0.14, "onset_of_direct_absorption_at_10_per_μm_eV": 4.56, "direct_absorption_at_589_nm_per_μm": 0, "efficiency_of_an_ideal_solar_cell_0.5_μm_thick_by_direct_absorption_percent": 0.0}, "structure": {"cell": {"a": 6.262, "b": 8.873, "c": 11.757, "alpha": 74.26, "beta": 77.9, "gamma": 88.01}, "sites": [["C", "2i", 0.0077, 0.2597, 0.3849], ["C", "2i", 0.0261, 0.921, 0.8516], ["C", "2i", 0.0511, 0.4349, 0.3248], ["C", "2i", 0.0587, 0.9399, 0.1301], ["C", "2i", 0.0577, 0.2032, 0.8253], ["C", "2i", 0.09, 0.6856, 0.134], ["C", "2i", 0.123, 0.2301, 0.4911], ["C", "2i", 0.2384, 0.9269, 0.785], ["C", "2i", 0.2721, 0.2085, 0.7603], ["C", "2i", 0.2776, 0.7661, 0.068], ["C", "2i", 0.2794, 0.4708, 0.343], ["C", "2i", 0.3381, 0.3236, 0.4354], ["C", "2i", 0.3563, 0.0687, 0.7414], ["C", "2i", 0.481, 0.7178, -0.0002], ["H", "2i", 0.0264, 0.276, 0.5628], ["H", "2i", 0.0651, 0.1889, 0.1111], ["H", "2i", 0.0759, 0.4954, 0.6356], ["H", "2i", 0.0863, 0.192, 0.323], ["H", "2i", 0.1659, 0.7718, 0.5892], ["H", "2i", 0.1467, 0.1058, 0.5308], ["H", "2i", 0.2745, 0.576, 0.3747], ["H", "2i", 0.3114, 0.8201, 0.7693], ["H", "2i", 0.3688, 0.3161, 0.7268], ["H", "2i", 0.4011, 0.4936, 0.2581], ["H", "2i", 0.4146, 0.3527, 0.5024], ["H", "2i", 0.4011, 0.3283, 0.9432], ["H", "2i", 0.4428, 0.6265, 0.9605], ["H", "2i", 0.4545, 0.2543, 0.3888], ["H", "2i", 0.4442, 0.1816, 0.0723], ["O", "2i", 0.1833, 0.5441, 0.8454], ["O", "2i", 0.2623, 0.9206, 0.0664], ["S", "2i", 0.0469, 0.4828, 0.1643], ["Cl", "2i", 0.3773, 0.9301, 0.3408]], "relaxed_in": "r²SCAN+rVV10", "starting_structure": "a measured one from the Crystallography Open Database"}, "ground_state": {"method": "r²SCAN+rVV10", "program": "dft", "energy_above_hull_meV_per_atom": 193, "magnetic_order": "none"}, "notes_on_the_results": {"notes": ["Every transition is moved up by 0.82 eV, which makes the least direct gap 4.40 eV, as in HSE06. The band gap in HSE06 is 4.33 eV, and without phonons nothing is absorbed between the two.", "The transition across r²SCAN+rVV10's least direct gap, at the zone-boundary point k = (0.5, −0.5, 0), is forbidden or nearly so: its Kane energy 2|p|²/m is under 0.01 eV. The first transition at that point whose mean Kane energy is 1 eV or more lies 0.58 eV higher.", "Some polarisation reaches 1 per μm at 4.44 eV, and at 4.60 eV all of them do, a spread of 0.17 eV. The first polarisation lies at 48° from a and the last at 28° from c, 85° apart.", "Up to 11 eV, the mean ε₂, smoothed by 0.1 eV, has peaks of 3.5 at 5.0 eV, 2.3 at 6.0 eV, 1.6 at 7.4 eV and 1.5 at 7.9 eV."]}, "run_times": {"this_property": ["HSE06 single point with band energies (66 atoms, 12 k-points, bands at 6 k-points): 35 s on 32 vCPUs (Intel Xeon).", "r²SCAN+rVV10 single point with independent-particle optics (66 atoms, 36 k-points, 18-point k-mesh for the optics, 249 bands, k·p interpolation between the k-points): 71 s on 16 vCPUs (Intel Xeon).", "r²SCAN+rVV10 single point with independent-particle optics (66 atoms, 36 k-points, 1 k-point for the optics, 98 empty bands): 50 s on 16 vCPUs (Intel Xeon).", "Together these used 51 vCPU-minutes."]}}